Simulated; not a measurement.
{"fragment": "CH2", "formula": "CH2", "covered_by": "Me-amd*, 4 in the cell, or 2.5 a nm²", "abbreviations": {"Me-amd": "N,N'-dimethylacetamidinate, C4H9N2"}, "face": "Ir(111)", "about": "Part of a network of reactions for the thermal atomic layer deposition of Ir on itself. The slab was cut from the crystal at rev-vdW-DF2's lattice (a = 3.859 Å), and is 11.1 Å thick, with its lowest 67% of atoms held. In rev-vdW-DF2's tests of this slab with Cl, CO and an adatom, a finer k-mesh than the energies' moved an energy of adsorption by up to 0.02 eV (1.0%), a wider cell (where the site was the same) by 0.05 eV (2.3%), and more held layers by 0.06 eV (2.9%), where the percentages are of those energies' mean size.", "method": "Plane-wave PAW DFT in our DFT code. rev-vdW-DF2 made the structures and vibrations, from starts that learned potentials proposed, and r²SCAN+rVV10, optB88-vdW and RPBE are single points on those structures. optB88-vdW is close kin to rev-vdW-DF2, so their agreement shows little. RPBE has no dispersion, so it binds large fragments too weakly, to the slab and to each other. A star marks what is adsorbed. Energies are electronic, with no zero-point energy unless they say so. PET-MAD ran with D3 dispersion. The slab is Ir150, with its lowest 100 atoms held, in a cell of 1.61 nm² by 30 Å, with a dipole correction. Its k-mesh is 2×2 shifted for structures and 3×3 shifted for energies, which are extrapolated from a Gaussian smearing of 0.2 eV. Each energy had a search for lower electronic states. rev-vdW-DF2's also tested for a magnet, and the other methods have spin only where it found one. In a bond or a structure the slab's atoms are marked (s) and the layer's (l), and z is from the slab's highest atom under the layer alone. Atoms count as bonded within 1.22 times the sum of their covalent radii plus 0.1 Å, and hollows of different stacking aren't told apart. Wavenumbers are with the slab held still, so by the reduced mass the stretch of a bond to one of its atoms is too low, by up to about half where that atom is much the lighter. The layer is held still too, so the stretch of a heavy atom's bond to one of its light atoms can be several times too low. The layer's copies are spectators, and whatever the equation names is added to them. Every structure has that same count, which stay whole on the slab but are arranged anew, and its energy is taken against the layer alone, as its own search arranged it, which needn't be the lowest way. What is added can squeeze the spectators into the rest of a small cell, which can cost more than on a wide face at this coverage. Only a metal atom that is added, bare or in a complex, may bond to spectators, and not if one of its ligands is their like. Any other bond to one counts as another species, and so as another step. Whether such a layer would form, or last at a process's temperature, isn't tested here.", "the_layer_alone_in_rev-vdW-DF2": {"copies_by_their_bonds": {"N to 1 Ir (×2)": 4}}, "known_errors": ["Against 9 binding energies of H, O and small molecules on Ru, Rh and Ir, derived from measurements, the mean absolute error was 0.33 eV (29% of the mean size) in rev-vdW-DF2, 0.49 (43%) in r²SCAN+rVV10, 0.33 (29%) in optB88-vdW and 0.29 (25%) in RPBE. In rev-vdW-DF2, all of them were too strong. RPBE's error is mostly that of NH₃ and two alkanes, which it binds too weakly or not at all. In rev-vdW-DF2, 7 differences between them of over 0.2 eV (0.61 on average) were 25% off, and 100% had the right sign. So rev-vdW-DF2 missed our pass mark (0.2 eV and 25%, with differences under 50% off and 85% right in sign). Trends between faces are barely tested. No measured case had a halogen, a precursor or a large ligand, or was on Mo or a compound.", "That check is of clean faces. Among spectators only two values were checked, water's binding among O on Ru and CO's barrier to burning among O on Rh (with 0.44 of a layer, against the measured 0.5), and the mean absolute error was 0.18 eV (20% of the mean size) in rev-vdW-DF2, 0.33 (37%) in r²SCAN+rVV10, 0.18 (21%) in optB88-vdW and 0.27 (30%) in RPBE. These are too few for a pass.", "A lower arrangement may exist. A fragment that is no step's reactant has seldom had such a start.", "Of 161 random states and tops on covered faces, a search twice as long from another seed found one lower by over 0.1 eV for 29 (18%), by 1.12 eV at most, and only a higher one for 25. It found one for 1 of the 2 that had none.", "In 14 random cases with no spin in the narrower cells, VASP's r²SCAN+rVV10 gave the saddles' heights over their two ends within 0.008 eV of this program's on average (1.0% of their mean size), and 0.04 eV at worst."], "search": "The learned potential PET-MAD relaxed 73 starts, and then 32 changes to the lowest. Some were set aside, as a spectator broke up (21 starts); it broke up (1 start). Another learned potential relaxed the lowest again. DFT relaxed 4 of the proposed structures.", "reaction": "CH4(g) → CH2* + H2(g)", "its_energy_eV": {"covered": {"rev-vdW-DF2": 0.78, "r²SCAN+rVV10": 0.81, "optB88-vdW": 0.8, "RPBE": 1.18, "range": "0.40 eV, 45% of their mean size (0.03 eV without RPBE)", "signs": "agree"}, "clean": {"rev-vdW-DF2": 0.65, "r²SCAN+rVV10": 0.64, "optB88-vdW": 0.69, "RPBE": 1.12}}, "rise_from_the_clean_face_eV": {"rev-vdW-DF2": 0.13, "r²SCAN+rVV10": 0.17, "optB88-vdW": 0.11, "RPBE": 0.06, "range": "0.11 eV, 94% of their mean size (0.06 eV without RPBE)", "signs": "agree"}, "in_rev-vdW-DF2": {"bonded": "C to 2 Ir", "bonded_on_the_clean_face": "C to 2 Ir", "bonds_to_the_slab_Å": {"C1–Ir(s)": [2.08, 2.08]}, "own_bonds_Å": {"C1–H2": 1.1, "C1–H3": 1.11}, "bader_charge_e": -0.29, "bader_charges_e": {"C1": -0.29, "H2": 0.0, "H3": -0.0}, "work_function_eV": {"the_layer_alone": 3.1, "with_it": 3.05}, "wavenumbers_cm-1": "152 351 570 623 694 814 1330 2863 2938", "to_the_nearest_spectators_Å": ["H2–H(l) 2.62", "C1–N(l) 3.58", "C1–N(l) 3.65"], "structure_Å": "C1 0.00 0.00 1.57; H2 0.00 0.87 2.24; H3 0.00 -0.94 2.14; Ir(s) -1.33 0.12 -0.03; Ir(s) 1.32 0.11 -0.04; H(l) 0.95 3.14 3.15; N(l) 2.83 -2.14 2.05; N(l) -2.91 -2.15 2.04"}, "notes": ["Some of the clean face's values are from a cell of another width."], "doubts": ["Some of these results are doubtful; see the notes after them."], "notes_on_the_results": {"doubts": ["In rev-vdW-DF2 1 of 2 starts of CH2* on the clean face didn't stay as they were. The lowest of those became CH* + H*, 0.62 eV below the given state, which may be short-lived."]}, "run_times": ["a search for a fragment's layers with the learned potential PET-MAD (270 atoms): 10,262 s on 16 vCPUs (AMD EPYC).", "anneals by molecular dynamics, and relaxations with a learned potential, and not DFT (210 atoms): 48 s on one shared H100.", "relaxations with a learned potential, and not DFT, 2 runs (210 to 213 atoms): 1 s each on one shared H100.", "rev-vdW-DF2 relaxation of a slab in our DFT code, 8 runs (210 to 213 atoms): 384 to 557 s each on 16 vCPUs (AMD EPYC, Intel Xeon).", "rev-vdW-DF2 single point on a slab in our DFT code, with a search for lower electronic states, 3 runs (210 to 213 atoms): 1,007 to 1,086 s each on 32 vCPUs (Intel Xeon).", "a search for a fragment's poses with the learned potential PET-MAD (153 atoms): 314 s on 16 vCPUs (Intel Xeon).", "a search for a fragment's poses among spectators with the learned potential PET-MAD (213 atoms): 1,285 s on 16 vCPUs (Intel Xeon).", "r²SCAN+rVV10 single point on a slab in our DFT code, with a search for lower electronic states, 2 runs (210 to 213 atoms): 539 to 612 s each on 32 vCPUs (AMD EPYC, Intel Xeon).", "optB88-vdW single point on a slab in our DFT code, with a search for lower electronic states, 2 runs (210 to 213 atoms): 177 to 194 s each on 32 vCPUs (AMD EPYC, Intel Xeon).", "RPBE single point on a slab in our DFT code, with a search for lower electronic states, 2 runs (210 to 213 atoms): 137 to 217 s each on 32 vCPUs (AMD EPYC, Intel Xeon).", "rev-vdW-DF2 single point on a slab in our DFT code, with a search for lower electronic states (210 atoms): 254 s on 16 vCPUs (Intel Xeon).", "rev-vdW-DF2 force constants of an adsorbate by finite differences in our DFT code (213 atoms): 1,669 s on 16 vCPUs (Intel Xeon)."]}